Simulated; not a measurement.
{"formula": "Fe3OF5", "space_group": "Cmmm", "property": "refractive index and optical absorption", "method": {"name": "r²SCAN+U by independent particles, moved to HSE06's gap, without excitons, local fields, phonons or spin–orbit coupling", "program": "dft", "known_error": "We have no test on magnets, and in our tests on 54 other crystals with direct gaps over 1.2 eV, it missed the refractive index measured below the gap by 3% on average."}, "notes": ["In a magnet one shift for all transitions is crude, and those within an ion's own shell, which colour many such crystals, are missing. Its magnetic order, with its orbitals, has less symmetry than the given structure, and so adds to any difference between polarisations. Domains, or warmth, would average that part out.", "The onsets share the error of HSE06's gap. In our tests on 44 magnetic insulators of 3d metals, HSE06 missed the measured gap, mostly an edge of absorption, by 0.7 eV on average, and was usually too wide.", "The remaining notes are on the crystal's structure and ground state.", "In our tests on five chlorides and bromides, the gap in r²SCAN with a U was up to 1.5 eV too narrow. We have tested no fluoride, whose gap may be several eV too narrow.", "r²SCAN+U can choose the wrong magnetic order, or give one to a crystal that really has none."], "caution": "Some of these results are doubtful; see the notes after them.", "structure": {"cell": {"a": 6.766, "b": 19.919, "c": 3.153}, "sites": [["Fe", "2a", 0, 0, 0], ["Fe", "2c", 0.5, 0, 0.5], ["Fe", "4i", 0, 0.3292, 0], ["Fe", "4j", 0, 0.152, 0.5], ["O", "4i", 0, 0.1006, 0], ["F", "4h", 0.2093, 0, 0.5], ["F", "4i", 0, 0.229, 0], ["F", "4i", 0, 0.4288, 0], ["F", "8q", 0.2094, 0.3292, 0.5]], "relaxed_in": "r²SCAN+U (U = 2.5 eV on Fe)", "starting_structure": "a calculated one from the Alexandria database"}, "values": {"refractive_index_at_long_wavelengths": 1.74, "electronic_permittivity": 3.04, "refractive_index_at_589_nm": 1.86, "refractive_index_at_589_nm_by_polarisation": {"along a": 1.81, "along b": 1.79, "along c": 1.97}, "birefringence_at_long_wavelengths": 0.188, "birefringence_at_589_nm": 0.181, "abbe_number": null, "onset_of_direct_absorption_at_1_per_μm_eV": 1.59, "onset_above_band_gap_eV": 0.01, "onset_of_direct_absorption_at_10_per_μm_eV": 2.9, "direct_absorption_at_589_nm_per_μm": 0.1, "efficiency_of_an_ideal_solar_cell_0.5_μm_thick_by_direct_absorption_percent": 11.8}, "ground_state": {"method": "r²SCAN+U", "program": "dft", "energy_above_hull_meV_per_atom": 26, "magnetic_order": "antiferromagnetic"}, "notes_on_the_results": {"notes": ["Every transition is moved up by 0.57 eV, which makes the least direct gap 1.59 eV, as in HSE06. That is also its band gap.", "The transition across r²SCAN+U's least direct gap is forbidden or nearly so: its Kane energy 2|p|²/m is under 0.01 eV. No transition at that point up to 3.0 eV higher has a mean Kane energy of 1 eV.", "Some polarisation reaches 1 per μm at 1.59 eV, and each has done so by 2.14 eV. But they don't all reach it at once until 2.90 eV. By axis, it is first reached at 2.14 eV along a, 1.59 eV along b and 1.62 eV along c.", "Up to 9 eV, the mean ε₂, smoothed by 0.1 eV, has 7 peaks, of which the lowest in energy and the most prominent are 0.22 at 2.2 eV, 1.6 at 3.0 eV, 1.7 at 4.5 eV and 1.5 at 5.4 eV.", "Light of 589 nm lies above the direct gap, so the index there is the real part of a complex one, which we haven't tested and which can change fast with the wavelength. The mean index rises by 0.0913 from 656 to 486 nm, for an Abbe number of 9.5, which doesn't count, since the crystal absorbs at or near those wavelengths.", "Sunlight (AM1.5G) offers 25.9 mA/cm² above the band gap of 1.59 eV, of which a film 500 nm thick on a mirror, with no reflection at its front, absorbs 10.1. With only the radiative loss of a perfect absorber with that gap, a film's efficiency would be 11.8%.", "The remaining notes are on the crystal's structure and ground state.", "Another structure of this formula, one from the Materials Project in space group C2/m, lies 12 meV per atom below the crystal.", "In rougher runs, whose k-points may differ, another magnetic order lies only 1.9 meV per Fe above the one that is given, and has a gap in r²SCAN+U that is about 0.5 eV narrower.", "In its magnetic order, a distortion shifts atoms by up to 0.04 Å, which is averaged out in the structure that is given."]}, "run_times": {"this_property": ["HSE06 single point with band energies (36 atoms, 32 k-points, bands at 4 k-points, spin-polarised): 1.9 min on 32 vCPUs (AMD EPYC).", "r²SCAN+U single point with independent-particle optics (36 atoms, 120 k-points, 335 bands, k·p interpolation between the k-points, spin-polarised): 3.2 min on 16 vCPUs (AMD EPYC).", "r²SCAN+U single point with independent-particle optics (36 atoms, 120 k-points, 1 k-point for the optics, 105 empty bands, spin-polarised): 2.4 min on 16 vCPUs (AMD EPYC).", "Together these used 2.5 vCPU-hours."]}}